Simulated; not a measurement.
{"formula": "K3CdB5O10", "space_group": "P2_1/c", "property": "relaxed structure and ground state", "method": {"name": "HSEsol", "program": "dft", "in_general": "The crystal is relaxed with density functional theory in a plane-wave PAW code, using HSEsol, a hybrid of PBEsol with a quarter of exact exchange at short range, with spin. DFT starts from a learned potential's guess (PET-MAD or PET-OMat) where that lies near the starting structure, and from the starting structure too where the guess goes far. A few collinear magnetic orders are tried wherever a moment survives, and the relaxation keeps the starting symmetry unless such an order lowers it. All this is at 0 K, for perfectly ordered crystals, without zero-point energy, spin–orbit coupling, a Hubbard U or long-range dispersion forces. Here r²SCAN relaxes each crystal first and searches its magnetic orders. HSEsol then relaxes it again on a coarser k-mesh, and its energy is corrected to the usual mesh by the change that r²SCAN shows between the two. In HSE06, where we tested it, that leaves an error of about 2 meV per atom in an insulator, and up to 20 in a metal. Where both functionals give a crystal no moments and a gap of over 0.15 eV, and r²SCAN shows that the coarser mesh displaces its structure, that is corrected in the same way.", "caveats": ["HSEsol keeps HSE06's screening length, which HSE06's authors chose partly by its agreement with 13 solids' measured band gaps, and this crystal may have been among them."]}, "structure": {"cell": {"a": 7.53, "b": 19.232, "c": 8.381, "beta": 118.68}, "sites": [["K", "4e", 0.1638, 0.0741, 0.142], ["K", "4e", 0.1676, 0.0759, 0.6721], ["K", "4e", 0.2573, 0.7518, 0.0907], ["Cd", "4e", 0.3339, 0.6023, 0.3651], ["B", "4e", 0.0875, 0.1967, 0.3402], ["B", "4e", 0.3334, 0.2106, -0.021], ["B", "4e", 0.3203, 0.5789, 1.0075], ["B", "4e", 0.3292, 0.5788, 0.7201], ["B", "4e", 0.4521, 0.1644, 0.5355], ["O", "4e", 0.1339, 0.2329, 0.8742], ["O", "4e", 0.0987, 0.6793, 0.2814], ["O", "4e", 0.236, 0.1485, 0.435], ["O", "4e", 0.2455, 0.5515, 0.1091], ["O", "4e", 0.2571, 0.5517, 0.8335], ["O", "4e", 0.2617, 0.5504, 0.5558], ["O", "4e", 0.3663, 0.1423, 0.0007], ["O", "4e", 0.4832, 0.2398, 0.5513], ["O", "4e", 0.449, 0.6348, 0.0631], ["O", "4e", 0.4623, 0.6336, 0.7823]], "relaxed_in": "HSEsol", "starting_structure": "a measured one from the Crystallography Open Database", "before_relaxation": {"space_group": "P2_1/c", "cell": {"a": 7.671, "b": 19.177, "c": 8.287, "beta": 120.98}, "sites": [["K", "4e", 0.1346, 0.0781, 0.1411], ["K", "4e", 0.1557, 0.0655, 0.7015], ["K", "4e", 0.2741, 0.7474, 0.0544], ["Cd", "4e", 0.3726, 0.5973, 0.3479], ["B", "4e", 0.0626, 0.1896, 0.3656], ["B", "4e", 0.309, 0.2165, 0.0004], ["B", "4e", 0.3367, 0.5742, 0.9767], ["B", "4e", 0.3502, 0.5694, 0.6865], ["B", "4e", 0.4313, 0.1584, 0.5632], ["O", "4e", 0.108, 0.2398, 0.8995], ["O", "4e", 0.1278, 0.6717, 0.2573], ["O", "4e", 0.213, 0.1415, 0.4584], ["O", "4e", 0.2631, 0.5475, 0.0768], ["O", "4e", 0.2666, 0.5473, 0.794], ["O", "4e", 0.2968, 0.5353, 0.5273], ["O", "4e", 0.3392, 0.1478, 0.0156], ["O", "4e", 0.4624, 0.2343, 0.5782], ["O", "4e", 0.4744, 0.6282, 0.0375], ["O", "4e", 0.4754, 0.6268, 0.7457]]}}, "values": {"volume_Å3_per_atom": 14.01, "density_g_per_cm3": 2.77, "formation_energy_eV_per_atom": -2.369, "band_gap_eV": 5.48, "least_direct_gap_eV": 5.59, "magnetic_order": "none"}, "measured": ["Measured at an unlisted temperature: a = 7.671 Å, b = 19.177 Å, c = 8.287 Å and β = 120.98° (Yu et al., Journal of Solid State Chemistry, 2011; COD 1563216). The relaxed volume is 1.9% larger. In the measured cell, the relaxed fractional coordinates put the farthest atom 0.53 Å from its measured place."], "notes_on_the_results": {"notes": ["Relaxed K₃CdB₅O₁₀: space group P2_1/c, 76 atoms in the primitive cell, 14.01 Å³ per atom, 2.77 g/cm³", "Neighbours: K1 has 7 O at 2.66 to 3.10 Å. K2 has 7 O at 2.63 to 3.53 Å [3 more O at 3.81 to 3.89 Å]. K3 has 7 O at 2.63 to 3.11 Å [1 more O at 3.60 Å]. Cd has 4 O (1 at 2.12, 2 at 2.15 and 1 at 2.16 Å) [CdO₄, with angles of 96 to 117°]. B1, B2, B3 and B4 have 3 O at 1.32 to 1.40 Å. B5 has 4 O (1 at 1.46 and 3 at 1.47 Å). O1 has 2 B at 1.39 Å (121° apart) and 3 K (1 at 3.11, 1 at 3.53 and 1 at 3.60 Å). O2 has 1 B at 1.32 Å, 1 Cd at 2.15 Å (B–O–Cd 146°) and 3 K (1 at 2.63, 1 at 2.79 and 1 at 3.10 Å). O3, O8 and O10 have 2 B at 1.37 to 1.47 Å (124 to 126° apart) and 2 K at 2.66 to 2.85 Å. O4, O6 and O7 have 1 B at 1.33 Å, 1 Cd at 2.12 to 2.16 Å (B–O–Cd 116 to 121°) and 2 K at 2.63 to 2.90 Å. O5 has 2 B at 1.40 Å (121° apart) and 2 K at 2.80 and 3.21 Å. O9 has 2 B at 1.37 and 1.47 Å (125° apart) and 2 K at 2.74 and 3.01 Å. The shortest K–B distance is 3.09 Å, K–Cd 3.55 Å and K–K 3.77 Å.", "Formation energy: −2.369 eV per atom, from bcc K (space group Im-3m), hcp Cd (space group P6_3/mmc), α-rhombohedral B (space group R-3m) and O₂ molecules.", "Magnetism: no moments.", "r²SCAN had relaxed the crystal to 13.47 Å³ per atom.", "Band gap (HSEsol): 5.48 eV, indirect, from a point near k = (0.27, 0, −0.46) to Γ. The least direct gap is 5.59 eV, at Γ. On this structure r²SCAN's gap is 4.35 eV, and its least direct gap is 4.45 eV. Here k is in the reciprocal axes of the conventional cell."]}, "run_times": {"this_calculation": ["The learned potential PET-MAD, first guess at the structure, which DFT may not use (76 atoms): 24 s on 4 vCPUs (Intel Xeon).", "r²SCAN single point, 3 runs (76 atoms): from 32 s (10 k-points, spin-polarised) to 33 s (48 k-points) on 16 vCPUs (AMD EPYC), summing to 97 s.", "r²SCAN single point (76 atoms, 4 k-points): 41 s on 4 vCPUs (Intel Xeon).", "r²SCAN relaxation (76 atoms, 10 k-points, 10 steps): 77 s on 16 vCPUs (Intel Xeon).", "HSEsol relaxation (76 atoms, 4 k-points, 20 steps): 66 min on 32 vCPUs (Intel Xeon).", "r²SCAN single point with band energies, 2 runs (76 atoms, 10 k-points): 18 s (bands at 15 k-points) and 97 s (bands at 43 k-points) on 16 vCPUs.", "HSEsol single point with band energies (76 atoms, 6 k-points, bands at 1 k-point): 6.4 min on 32 vCPUs (Intel Xeon).", "Together these used 40 vCPU-hours."]}}